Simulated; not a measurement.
{"formula": "La3Ni2Zn2Si4", "space_group": "Immm", "property": "relaxed structure and formation energy", "method": {"name": "r²SCAN", "program": "dft", "known_error": "On alloys and other crystals with few anions or none in our tests, it missed measured formation enthalpies by 0.05 eV per atom and volumes by 1.5% on average. Its competing phases and elements may have used any of our builds. Put on one zero, their energies agreed within 0.13 meV per atom in nine of ten, but about one magnetic run in fifty ended in another state."}, "notes": ["A learned potential took the relaxation's first steps, and DFT finished it. No distortion of lower symmetry was looked for, except any that an order of spins or orbitals brings, so the crystal may be unstable against one.", "The hull is built from a list of measured and predicted phases of these elements, in the same method. Most of those were relaxed by a learned potential and then loosely by DFT, which in a few left the potential's cell as it was.", "In our tests the cohesive energies of 22 transition metals missed by 0.4 eV per atom on average, and a compound carries its elements' errors in proportion.", "The states at the Fermi level are averaged over about 0.1 eV.", "A label such as La1 counts that element's sites, in the structure's order.", "Our list of phases has no other structure of this formula, so none was compared."], "structure": {"cell": {"a": 4.171, "b": 4.285, "c": 23.938}, "sites": [["La", "2a", 0, 0, 0], ["La", "4j", 0.5, 0, 0.1549], ["Ni", "4i", 0, 0, 0.2495], ["Zn", "4j", 0.5, 0, 0.3993], ["Si", "4i", 0, 0, 0.4503], ["Si", "4j", 0.5, 0, 0.2953]], "relaxed_in": "r²SCAN", "before_relaxation": {"source": "a calculated one from the Open Quantum Materials Database", "space_group": "Immm", "cell": {"a": 4.184, "b": 4.264, "c": 24.031}, "sites": [["La", "2a", 0, 0, 0], ["La", "4j", 0.5, 0, 0.1543], ["Ni", "4i", 0, 0, 0.2493], ["Zn", "4j", 0.5, 0, 0.3994], ["Si", "4i", 0, 0, 0.4505], ["Si", "4j", 0.5, 0, 0.2958]]}}, "values": {"formation_energy_eV_per_atom": -0.727, "energy_above_hull_meV_per_atom": 21, "cohesive_energy_eV_per_atom": 4.61, "band_gap_eV": 0.0, "states_at_fermi_level_per_eV_per_atom": 0.57, "unenhanced_sommerfeld_coefficient_mJ_per_K2_per_mol_of_atoms": 1.35, "density_g_per_cm3": 6.03, "volume_Å3_per_atom": 19.45, "magnetic_order": "none", "dimensions_of_bonding": 3, "is_polar": false, "nearest_neighbours_Å": {"Ni–Si": 2.36, "Si–Si": 2.38, "Zn–Si": 2.42, "La–Ni": 3.08, "La–Si": 3.22}, "neighbours": {"La1": "8 Si at 3.22 Å and 4 Zn at 3.22 Å", "La2": "4 Ni (2 at 3.08 and 2 at 3.13 Å), 7 Si (4 at 3.22, 2 at 3.31 and 1 at 3.36 Å) and 4 Zn at 3.26 Å", "Ni": "4 Si (2 at 2.36 and 2 at 2.40 Å), 4 Ni at 2.99 Å and 4 La (2 at 3.08 and 2 at 3.13 Å)", "Zn": "3 Si (2 at 2.42 and 1 at 2.49 Å) and 6 La (2 at 3.22 and 4 at 3.26 Å)", "Si1": "1 Si at 2.38 Å, 2 Zn at 2.42 Å and 6 La (4 at 3.22 and 2 at 3.31 Å)", "Si2": "4 Ni (2 at 2.36 and 2 at 2.40 Å), 1 Zn at 2.49 Å and 4 La at 3.22 Å [1 more La at 3.36 Å]"}, "lowest_mixture_of_other_formulas": [{"formula": "LaZnSi", "space_group": "P6_3/mmc", "share_of_atoms": 0.545, "formation_energy_eV_per_atom": -0.723, "structure_is_by_analogy": true}, {"formula": "LaNi2Si2", "space_group": "I4/mmm", "share_of_atoms": 0.455, "formation_energy_eV_per_atom": -0.778, "structure_is_from": "the Materials Project"}], "energy_above_that_mixture_meV_per_atom": 21}, "notes_on_the_results": {"notes": ["The formation energy is relative to double hcp La, ferromagnetic fcc Ni, hcp Zn and diamond Si.", "No lower state came from starting with parallel or opposed spins."]}, "run_times": {"relaxation_and_ground_state": ["The learned potential PET-OMat, first guess at the structure, which DFT may not use (11 atoms): 8 s on 4 vCPUs (Intel Xeon).", "r²SCAN single point, 7 runs (11 atoms): from 10 s (144 k-points, light settings) to 36 s (144 k-points, spin-polarised, light settings) on 4 vCPUs (AMD EPYC), summing to 2.5 min.", "r²SCAN single point, 5 runs: from 7 s (11 atoms, 480 k-points) to 20 s (22 atoms, 72 k-points, spin-polarised, light settings) on 16 vCPUs, summing to 77 s.", "r²SCAN relaxation (11 atoms, 200 k-points, 5 steps): 13 s on 16 vCPUs (AMD EPYC).", "r²SCAN single point with band energies (11 atoms, 200 k-points, bands at 186 k-points): 14 s on 16 vCPUs (AMD EPYC).", "Together these used 38 vCPU-minutes."]}}